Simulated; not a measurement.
{"property": "adsorption energy", "adsorbate": "Mo(CO)6", "adsorbate_name": "hexacarbonylmolybdenum", "adsorbate_formula": "C6MoO6", "surface": "α-cristobalite SiO₂(101) with 4.9 single silanols per nm²", "series": ["Adsorption of the metal carbonyls on α-cristobalite SiO₂(101) with 4.9 single silanols per nm², changing the metal", "Adsorption of compounds of Mo on α-cristobalite SiO₂(101) with 4.9 single silanols per nm², changing the ligands", "Adsorption of Mo(CO)6 on hydroxylated crystalline oxides, changing the oxide", "Adsorption of Mo(CO)6 on hydroxylated SiO₂, changing its form and face", "Adsorption of Mo(CO)6 on the metals, nitrides and oxides that meet in selective deposition, changing the surface", "Adsorption of Mo(CO)6 on α-cristobalite SiO₂(101), changing how the surface is ended"], "definition": "The energy of the slab with one adsorbate, less those of the relaxed clean slab and the free adsorbate, so that a negative one means binding. It has no zero-point, thermal or spin–orbit term.", "method": "Plane-wave PAW DFT, with a dipole correction and Gaussian smearing of 0.01 eV, extrapolated to none. r²SCAN+rVV10 relaxed the slabs at a cutoff of 570 eV with the Γ point. rev-vdW-DF2, RPBE-D3, HSE06-D3 and ωB97M-V are self-consistent single points on those structures, at 510 eV (570 for ωB97M-V). D3 is the dftd3 library's, with zero damping for RPBE and Becke–Johnson damping for HSE06. The free adsorbate is in a box, at Γ, relaxed from a conformer that the learned potential OrbMol chose. The DFT code's cutoffs are the middle of a smooth edge, and its single points have its search for lower electronic states. The slab's runs have no spin, and that with the adsorbate was tested for a magnetic state.", "slab": "The slab was cut from the bulk crystal, with two sheets of tetrahedra. Its lowest layers are held at the bulk's places, and their cut bonds are capped with H. Its top was annealed with the learned potential PET-MAD-S 1.6, and r²SCAN+rVV10 then chose among several forms. Its cell has 64 O, 32 Si and 16 H, and one adsorbate on one side, which is 0.61 per nm².", "search": "The learned potential PET-MAD with D3 and another learned potential proposed poses from 240 starts and 52 further moves. DFT took a few steps in 10 trials, and went on to relax 4. The search was for the whole molecule, and didn't look for its reactions, whose products may lie much lower. Starts were put in contact, so a barrier may lie between the gas and a structure here.", "known_errors": "Against 14 measured energies of small molecules on hydroxylated silica, r²SCAN+rVV10 failed our check. It missed them by 0.51 eV on average (95% of their mean), mostly binding too strongly, and changes between like cases by 0.30 eV (326%). The other methods' errors in the energies were 83% in rev-vdW-DF2, 78% in RPBE-D3, 101% in HSE06-D3 and 93% in ωB97M-V. All but one of those cases set a powder against the best site of a small patch of glass, which has deep hollows and strained Si. They leave out additions across a Si–O bond, by a rule made after the first results. On quartz, the one crystal, r²SCAN+rVV10's error was 5%. None of those adsorbates had Mo. In 76 adsorptions of molecules on silicon and, less often, its oxide and nitride, mostly weak ones, the mean differences from our values corrected to CCSD(T) were 8% (0.05 eV) for r²SCAN+rVV10, 10% for rev-vdW-DF2, 12% for ωB97M-V, 15% for RPBE-D3 and 17% for HSE06-D3. In 70 random cases, two searches that were at least as thorough as this one differed by over 0.05 eV in five (by up to 1.2 eV, or about 50%), and in a sixth only one of them found a minimum with the molecule whole. So a lower structure is missed in a few per cent or more. In 25 cases, 1.3 to 2 times the area moved the energy by 0.02 eV on average (1%), and 0.19 at most. In 27 cases on nine crystalline faces, a slab half as thick again moved it by 0.01 eV on average (1%) and 0.08 at most, but on rutile TiO₂(110) the thickness moved it by up to 0.3 eV (12%).", "notes": ["Relaxed again without the adsorbate, the slab ended 0.04 eV below its first form in r²SCAN+rVV10, and the energies count from that lower one."], "adsorption_energy_eV": {"r²SCAN+rVV10": -0.56, "rev-vdW-DF2": -0.43, "RPBE-D3": -0.47, "HSE06-D3": -0.61, "ωB97M-V": -0.58}, "agreement": "The 5 functionals agree on the sign. They span 0.18 eV, or 32% of r²SCAN+rVV10's value.", "log10_of_the_desorption_rate_per_s": {"about": "Only an estimate, which takes the binding energy for the barrier. Its prefactor of 1e16 per second is assumed, and could be off by two or three powers of ten. Each 0.1 eV of error in the energy is about another, and r²SCAN+rVV10 mostly binds too strongly, so the true rate is probably higher, and may lie outside the range. A reaction may come first.", "150 °C": {"r²SCAN+rVV10": 9, "range_over_the_functionals": [9, 11]}, "300 °C": {"r²SCAN+rVV10": 11, "range_over_the_functionals": [11, 12]}}, "in_r²SCAN+rVV10": {"geometry": {"about": "A bond here is a distance within 0.4 Å of the sum of two covalent radii, or 0.3 Å with H.", "binding": "No atom of it is within bonding distance of the surface, and it has no ordinary hydrogen bond.", "pair_that_comes_nearest_to_a_bond_ang": {"adsorbate O to surface H": 2.5}, "height_of_its_lowest_O_over_the_outermost_O_ang": 0.57, "largest_move_in_the_slab_but_for_H_ang": {"O": 1.4}, "shortest_distance_to_its_periodic_images_ang": 8.78}, "parts_of_the_energy_eV": {"straining_the_slab": 0.02, "straining_the_adsorbate": 0.01, "joining_the_two_in_those_shapes": -0.59}, "rVV10's_term_within_the_whole_eV": -0.37, "bader_charges_e": {"net_on_the_adsorbate's_atoms": -0.01}, "dipole_of_the_free_adsorbate_debye": 0.0, "shift_of_the_vacuum_level_on_adsorption_eV": 0.02, "other_relaxed_structures": [{"binding": "No atom of it is within bonding distance of the surface, and it has no ordinary hydrogen bond.", "energy_from_the_same_zero_eV": -0.51}, {"binding": "No atom of it is within bonding distance of the surface. It accepts 1 hydrogen bond.", "energy_from_the_same_zero_eV": -0.47}], "structure": {"about": "In Å, from the slab's nearest atom, with z along the outward normal.", "cell_ang": [[12.857, 0.0, 0.0], [-2.052, 12.692, 0.0], [0.0, 0.0, 29.0]], "adsorbate": ["Mo -3.62 -3.36 2.39", "C -4.97 -4.86 2.77", "O -5.72 -5.70 2.96", "C -4.96 -2.56 1.06", "O -5.75 -2.12 0.35", "C -2.74 -4.56 0.97", "O -2.22 -5.25 0.23", "C -4.44 -2.18 3.86", "O -4.89 -1.53 4.68", "C -2.33 -4.14 3.79", "O -1.62 -4.57 4.57", "C -2.26 -1.89 1.94", "O -1.50 -1.07 1.69"], "nearest_atoms_of_the_slab": ["H 0.00 0.00 0.00", "H -2.66 0.32 -0.50", "O -0.48 0.76 -0.34", "O -4.24 -3.93 -1.68", "O -3.10 -7.21 -2.10", "O -0.49 -7.09 -1.67", "O -0.66 -4.59 -2.54", "O -4.37 -1.42 -2.53", "H -5.45 -6.55 -0.19", "O -7.95 -0.75 -1.66", "O 0.08 -2.78 -0.63", "O -6.83 -4.07 -2.09", "O -5.82 -5.67 -0.35", "O -3.62 0.38 -0.63", "Si -1.77 -8.07 -1.74", "Si -5.51 -4.93 -1.76", "O -2.13 -8.79 -0.33", "O -2.06 -2.48 -2.06", "H -9.12 -3.32 -0.14", "Si -0.55 -3.04 -2.11", "Si -4.25 0.13 -2.10", "O -5.76 0.70 -2.07", "Si -3.55 -2.80 -2.61", "Si 0.18 -5.97 -2.62", "H 1.03 -2.87 -0.50"]}}, "orbital_levels_from_the_vacuum_eV": {"about": "A thin slab's edges differ from a thick crystal's, and may be those of either face. An empty level within 1.2 eV of the vacuum is left out.", "r²SCAN+rVV10": {"free_adsorbate": {"highest_filled": -6.56, "lowest_empty": -2.65}, "clean_slab_on_the_mesh": {"highest_filled": -8.39, "lowest_empty": -1.67}, "with_the_adsorbate_on_the_mesh": {"highest_filled": -6.52, "lowest_empty": -2.68, "shares_of_those_on_the_adsorbate": [1.0, 0.99]}}, "HSE06": {"free_adsorbate": {"highest_filled": -6.91, "lowest_empty": -2.27}, "clean_slab_on_the_mesh": {"highest_filled": -9.27, "lowest_empty": -1.48}, "with_the_adsorbate_on_the_mesh": {"highest_filled": -6.85, "lowest_empty": -2.27, "shares_of_those_on_the_adsorbate": [1.0, 0.99]}}}, "runs_below": "They are those on the slab with its adsorbate, and any that ran out of memory. The references' had like inputs, and are left out with their warnings. The first steps were stopped after six on purpose, which the DFT code can call a failure.", "run_times": ["relaxations with a learned potential, and not DFT (125 atoms): 49 s on one shared H100.", "search for poses with the learned potential PET-MAD-S 1.6.0 and D3 (125 atoms): 975 s on 16 vCPUs (Intel Xeon).", "r²SCAN+rVV10 first steps from several poses in the DFT code, 3 runs (125 atoms): 164 to 312 s each on 8 vCPUs (AMD EPYC).", "r²SCAN+rVV10 relaxation, 4 runs (125 atoms): 45 to 262 s each on 8 vCPUs (AMD EPYC).", "run in the DFT code that needed more memory: 94 s on 8 vCPUs (AMD EPYC).", "r²SCAN+rVV10 single point (125 atoms): 92 s on 16 vCPUs (AMD EPYC).", "r²SCAN+rVV10 single point, 2 runs (125 atoms): 117 to 148 s each on 8 vCPUs (AMD EPYC).", "rev-vdW-DF2 and RPBE single points (125 atoms): 38 s on 8 vCPUs (AMD EPYC).", "HSE06 single point (125 atoms): 14 s on one H200.", "ωB97M-V single point (125 atoms): 24 s on one H200."]}